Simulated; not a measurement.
{"formula": "BaAg2SnSe2S2", "space_group": "C2", "property": "spin–orbit splittings at the band edges", "method": {"name": "r²SCAN with spin–orbit coupling", "program": "dft", "known_error": "In our tests on 11 semiconductors with no atom heavier than tellurium, r²SCAN's split-off energies were typically 5% under the measured ones (in Carrier and Wei, arXiv:cond-mat/0403409), while its gaps are usually too narrow, and its spin splittings have had only one test against measurement (Sakano et al., arXiv:1205.3005)."}, "notes": ["The bands, and so the gap, were made self-consistent with spin–orbit coupling, with no atom moved.", "Coordinates of k are in the reciprocal axes of the conventional cell.", "The remaining notes are on the crystal's structure and ground state.", "r²SCAN+rVV10 puts Cu's and Ag's filled d levels too high, so such a compound's gap is typically 0.6 to 1.1 eV too narrow, and can close."], "caution": "Some of these results are doubtful; see the notes after them.", "structure": {"cell": {"a": 9.968, "b": 8.215, "c": 7.001, "beta": 132.87}, "sites": [["Ag", "2a", 0, 0, 0], ["Ag", "2a", 0, 0.3648, 0], ["Ba", "2b", 0, 0.6959, 0.5], ["Sn", "2b", 0, 0.2025, 0.5], ["Se", "4c", 0.2031, 0.0254, 0.9035], ["S", "4c", 0.1897, 0.369, 0.4825]], "relaxed_in": "r²SCAN+rVV10", "starting_structure": "a calculated one from the Open Quantum Materials Database"}, "values": {"r²SCAN_gap_without_the_coupling_eV": 0.62, "r²SCAN_gap_with_the_coupling_eV": 0.62, "valence_top_at": "zone-boundary point k = (0, 1, 0)", "conduction_bottom_at": "Γ", "valence_spin_splitting_meV": 0, "valence_spin_splitting_coefficient_α_eV_Å": "under 0.05", "conduction_spin_splitting_meV": 0, "conduction_spin_splitting_coefficient_α_eV_Å": 0.09}, "ground_state": {"method": "r²SCAN+rVV10", "program": "dft", "energy_above_hull_meV_per_atom": 6, "magnetic_order": "none"}, "notes_on_the_results": {"notes": ["r²SCAN's gap with the coupling, 0.62 eV, is well under HSE06's with spin–orbit coupling, 1.12, which can make the spin splittings many times too large.", "Without the coupling, neither edge is a threefold level that lies clear of the other bands, so no split-off energy is given.", "Spins at the valence edge: the band's two branches lie within 1 meV of each other. Near the zone-boundary point k = (0, 1, 0) they have no splitting that is linear in k, or one with a coefficient under 0.05 eV Å. The fit gives about 0.035, which is too small to be resolved here.", "Spins at the conduction edge: the band's two branches lie within 1 meV of each other. Near Γ they part by 2αk, with a linear coefficient α of 0.09 eV Å roughly along [1 0 0], 0.07 roughly along [1 0 2], and next to nothing at right angles to both. The spins circle round the point at right angles to k, in Rashba's pattern. Their component along any one axis makes up at most 65% of their squared length, with each direction of k weighted by its splitting squared. Rashba's pattern makes up 96% of the spins' squared length, with the same weights."]}, "run_times": {"this_property": ["r²SCAN single point, 2 runs (8 atoms): 19 s (60 k-points) and 40 s (192 k-points) on 4 vCPUs (AMD EPYC).", "r²SCAN single point with band energies (8 atoms, 5×5×5 k-mesh, bands at 185 k-points): 26 s on 16 vCPUs (AMD EPYC).", "r²SCAN single point with band energies (8 atoms, 5×5×5 k-mesh, bands at 10 k-points): 33 s on 4 vCPUs (AMD EPYC).", "r²SCAN+SOC single point with band energies (8 atoms, 72 k-points, with a search for the band edges over many further k-points): 46 s on 16 vCPUs (AMD EPYC).", "Together these used 25 vCPU-minutes."]}}